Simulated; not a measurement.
{"formula": "C7H6N4O2", "space_group": "P2_1/c", "property": "refractive index and optical absorption", "method": {"name": "r²SCAN+rVV10 by independent particles, moved to HSE06's gap, without excitons, local fields, phonons or spin–orbit coupling", "program": "dft", "known_error": "In our tests on three crystals of molecules or rare-gas atoms the refractive index was 6 to 9% too high, partly because their relaxed cells are denser than the measured ones."}, "notes": ["Local fields, which are strong in a molecule or a molecular ion, would lower the index most along its bonds, and can halve the birefringence, though they hardly changed a carbonate's.", "The onsets rest on HSE06's gap, which is too narrow in such crystals, and leave out excitons, which lower a real edge and so take back much of that error, or reverse it. In our two tests, that gap lay 0.3 and 0.4 eV above the measured edge of absorption.", "Coordinates of k are in the reciprocal axes of the conventional cell.", "The remaining notes are on the crystal's structure and ground state.", "In a crystal of molecules, the gap in r²SCAN+rVV10 was typically 35 to 45% narrower than by G₀W₀ in our tests."], "structure": {"cell": {"a": 4.726, "b": 9.4, "c": 15.315, "beta": 92.56}, "sites": [["C", "4e", 0.0405, 0.2268, 0.2373], ["C", "4e", 0.0693, 0.1332, 0.1672], ["C", "4e", 0.2931, 0.7417, 0.4079], ["C", "4e", 0.3174, 0.1483, 0.5118], ["C", "4e", 0.3231, 0.6646, 0.8373], ["C", "4e", 0.4343, 0.6617, 0.5589], ["C", "4e", 0.4575, 0.0543, 0.6582], ["H", "4e", 0.1293, 0.5154, 0.0744], ["H", "4e", 0.1761, 0.2173, 0.296], ["H", "4e", 0.2281, 0.0501, 0.1718], ["H", "4e", 0.2577, 0.5908, 0.5439], ["H", "4e", 0.3714, 0.1017, 0.9273], ["H", "4e", 0.3885, 0.7272, 0.6153], ["O", "4e", 0.157, 0.1391, 0.4464], ["O", "4e", 0.4171, 0.5337, 0.2146], ["N", "4e", 0.0951, 0.6404, 0.4053], ["N", "4e", 0.155, 0.6726, 0.7652], ["N", "4e", 0.2907, 0.0582, 0.5816], ["N", "4e", 0.4692, 0.747, 0.9824]], "relaxed_in": "r²SCAN+rVV10", "starting_structure": "a measured one from the Crystallography Open Database"}, "values": {"refractive_index_at_long_wavelengths": 1.85, "electronic_permittivity": 3.41, "refractive_index_at_589_nm": 1.92, "refractive_index_at_589_nm_by_polarisation": {"at 42° from a": 1.76, "along b": 1.86, "at 44° from c": 2.11}, "birefringence_at_long_wavelengths": 0.322, "birefringence_at_589_nm": 0.354, "abbe_number": 15, "onset_of_direct_absorption_at_1_per_μm_eV": 3.37, "onset_above_band_gap_eV": 0.02, "onset_of_direct_absorption_at_10_per_μm_eV": 3.63, "direct_absorption_at_589_nm_per_μm": 0, "efficiency_of_an_ideal_solar_cell_0.5_μm_thick_by_direct_absorption_percent": 1.8}, "ground_state": {"method": "r²SCAN+rVV10", "program": "dft", "energy_above_hull_meV_per_atom": 180, "magnetic_order": "none"}, "notes_on_the_results": {"notes": ["Every transition is moved up by 0.87 eV, which makes the least direct gap 3.35 eV, as in HSE06. That is also its band gap.", "The transition across r²SCAN+rVV10's least direct gap, at the zone-boundary point k = (0.5, 0, 0), is weak: its Kane energy 2|p|²/m is 0.37 eV, as a mean over polarisations. The first transition at that point whose mean Kane energy is 1 eV or more lies 0.35 eV higher.", "Some polarisation reaches 1 per μm at 3.35 eV, and at 3.85 eV all of them do, a spread of 0.50 eV. The first polarisation lies along b and the last at 5° from c, 90° apart.", "Up to 10 eV, the mean ε₂, smoothed by 0.1 eV, has 5 peaks, of which the lowest in energy and the most prominent are 2.1 at 3.8 eV, 5.1 at 5.3 eV, 2.5 at 6.5 eV and 4.0 at 7.5 eV.", "The remaining notes are on the crystal's structure and ground state.", "Its volume ends 6% smaller than in the measured structure from which it began. The calculation leaves out thermal and zero-point expansion."]}, "run_times": {"this_property": ["HSE06 single point with band energies (76 atoms, 20 k-points, bands at 6 k-points): 60 s on 32 vCPUs (Intel Xeon).", "r²SCAN+rVV10 single point with independent-particle optics (76 atoms, 30 k-points, 304 bands, k·p interpolation between the k-points): 71 s on 16 vCPUs (Intel Xeon).", "r²SCAN+rVV10 single point with independent-particle optics (76 atoms, 30 k-points, 1 k-point for the optics, 96 empty bands): 46 s on 16 vCPUs (Intel Xeon).", "Together these used 63 vCPU-minutes."]}}